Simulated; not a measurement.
{"formula": "NiCu", "space_group": "Pmmn", "property": "plasma frequency and Fermi velocity", "method": {"name": "r²SCAN", "program": "The DFT code and BoltzTraP2 26.3.1", "known_error": "In our tests on 28 metals, its plasma frequencies missed the measured ones by 13% in the median and were mostly too high, most of all in the magnets Fe and FeSn, at 1.7 and 2.6 times the measured."}, "notes": ["BoltzTraP2 interpolated the bands from 1840 irreducible k-points. The sums over the Fermi surface are at 300 K, without spin–orbit coupling. The plasma frequency is Drude's, unscreened. All electrons are taken to have one mean free path λ, which isn't calculated. Correlations that make electrons heavier are left out.", "These are the figures of the magnetic order that is given, and can change much with that order.", "The remaining notes are on the crystal's structure and ground state.", "r²SCAN can give a metal moments that are too large, or that the real one lacks, and can choose the wrong order."], "caution": "The crystal's structure or ground state is in some doubt; see the notes after the results.", "structure": {"origin_choice": 2, "cell": {"a": 2.483, "b": 4.08, "c": 4.314}, "sites": [["Ni", "2a", 0.25, 0.25, 0.0724], ["Cu", "2b", 0.25, 0.75, 0.4207]], "relaxed_in": "r²SCAN", "starting_structure": "a calculated one from the Alexandria database"}, "values": {"plasma_frequency_eV": 5.6, "rms_fermi_velocity_1e5_m_per_s": 3.8, "resistivity_times_mean_free_path_1e-16_ohm_m2": 7.85, "lowest_plasma_frequency_eV": 5.18, "highest_plasma_frequency_eV": 6.1, "resistivity_times_mean_free_path_along_best_axis_1e-16_ohm_m2": 6.46, "resistivity_times_mean_free_path_along_worst_axis_1e-16_ohm_m2": 10.6, "spin_polarisation_of_current_percent": 54}, "ground_state": {"method": "r²SCAN", "program": "dft", "energy_above_hull_meV_per_atom": 62, "magnetic_order": "ferromagnetic", "kind_of_order_is_decided_in_this_method": false}, "notes_on_the_results": {"notes": ["The plasma frequency is 6.10 eV along a, 5.48 along b and 5.18 along c, with a root mean square of 5.60.", "The resistivity times λ is 6.46 × 10⁻¹⁶ Ω m² along a, 7.50 along b and 10.6 along c, with a harmonic mean of 7.85.", "The mean plasma frequency is 4.92 eV for the majority spin and 2.67 eV for the minority spin, which add in squares. In these sums the two spins have 0.18 and 0.73 states per eV and atom, with root-mean-square velocities of 7.60 and 2.02 × 10⁵ m/s. With one relaxation time, the current's spin polarisation is 54%, in favour of the majority spin.", "The remaining notes are on the crystal's structure and ground state.", "Another structure of this formula, one from the Materials Project in space group R-3m, lies 23 meV per atom below the crystal.", "The magnetic order is undecided, since the lowest states are too close to rank with confidence."]}, "run_times": {"this_property": ["r²SCAN single point with band energies, 7 runs (4 atoms, 4,800 k-points, spin-polarised): from 18 s (bands at 320 k-points) to 25 s (bands at 613 k-points) on 16 vCPUs (AMD EPYC), summing to 2.4 min.", "BoltzTraP2, band interpolation and Boltzmann transport, 3 runs (4 atoms, 12 bands): from 28 s (720 irreducible k-points) to 67 s (1,840 irreducible k-points) on 4 vCPUs (AMD EPYC), summing to 2.1 min.", "Together these used 47 vCPU-minutes."]}}